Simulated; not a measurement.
{"formula": "Ba3PtGa3", "space_group": "C2/m", "property": "relaxed structure and formation energy", "method": {"name": "r²SCAN", "program": "dft", "known_error": "On alloys and other crystals with few anions or none in our tests, it missed measured formation enthalpies by 0.05 eV per atom and volumes by 1.5% on average. Its competing phases and elements may have used any of our builds. Put on one zero, their energies agreed within 0.13 meV per atom in nine of ten, but about one magnetic run in fifty ended in another state."}, "notes": ["A learned potential took the relaxation's first steps, and DFT finished it. No distortion of lower symmetry was looked for, except any that an order of spins or orbitals brings, so the crystal may be unstable against one.", "The values with spin–orbit coupling rest on a further run, with no atom moved and the spins started along c. All the others leave it out.", "The hull is built from a list of measured and predicted phases of these elements, in the same method. Most of those were relaxed by a learned potential and then loosely by DFT, which in a few left the potential's cell as it was.", "In our tests the cohesive energies of 22 transition metals missed by 0.4 eV per atom on average, and a compound carries its elements' errors in proportion.", "The states at the Fermi level are averaged over about 0.1 eV.", "A label such as Ba1 counts that element's sites, in the structure's order.", "The formation energy is relative to bcc Ba, fcc Pt and α-Ga.", "Our list of phases has no other structure of this formula, so none was compared."], "caution": "Some of these results are doubtful; see the notes after them.", "structure": {"cell": {"a": 12.782, "b": 4.566, "c": 15.867, "beta": 110.44}, "sites": [["Ba", "4i", 0.0163, 0, 0.3897], ["Ba", "4i", 0.1048, 0, 0.9216], ["Ba", "4i", 0.2491, 0, 0.2381], ["Pt", "4i", 0.2709, 0, 0.6097], ["Ga", "4i", 0.3051, 0, 0.4602], ["Ga", "4i", 0.4015, 0, 0.9185], ["Ga", "4i", 0.4442, 0, 0.7585]], "relaxed_in": "r²SCAN", "before_relaxation": {"source": "a calculated one from the Alexandria database", "space_group": "C2/m", "cell": {"a": 12.992, "b": 4.471, "c": 16.246, "beta": 110.5}, "sites": [["Ba", "4i", 0.0161, 0, 0.3905], ["Ba", "4i", 0.1095, 0, 0.9189], ["Ba", "4i", 0.2426, 0, 0.2368], ["Pt", "4i", 0.2769, 0, 0.6119], ["Ga", "4i", 0.3079, 0, 0.4606], ["Ga", "4i", 0.4067, 0, 0.9234], ["Ga", "4i", 0.4513, 0, 0.759]]}}, "values": {"formation_energy_eV_per_atom": -0.596, "energy_above_hull_meV_per_atom": 77, "cohesive_energy_eV_per_atom": 3.5, "band_gap_eV": 0.0, "states_at_fermi_level_per_eV_per_atom": 0.46, "unenhanced_sommerfeld_coefficient_mJ_per_K2_per_mol_of_atoms": 1.07, "density_g_per_cm3": 6.25, "volume_Å3_per_atom": 30.99, "magnetic_order": "antiferromagnetic", "kind_of_order_is_decided_in_this_method": true, "net_moment_μB_per_formula_unit": 0.0, "formation_energy_with_spin_orbit_eV_per_atom": -0.59, "band_gap_with_spin_orbit_eV": 0.0, "states_at_fermi_level_with_spin_orbit_per_eV_per_atom": 0.49, "dimensions_of_bonding": 3, "is_polar": false, "nearest_neighbours_Å": {"Pt–Ga": 2.56, "Ga–Ga": 2.78, "Ba–Ga": 3.34}, "neighbours": {"Ba1": "7 Ga (5 at 3.44 to 3.51 and 2 at 3.98 Å), 4 Pt (2 at 3.55, 1 at 3.68 and 1 at 3.85 Å) and 3 Ba (1 at 3.67 and 2 at 4.11 Å)", "Ba2": "7 Ga at 3.43 to 3.81 Å and 6 Ba at 4.24 to 4.34 Å", "Ba3": "6 Ga (5 at 3.34 to 3.43 and 1 at 3.90 Å), 2 Pt at 3.40 Å and 6 Ba at 4.11 to 4.43 Å", "Pt": "4 Ga (1 at 2.56, 2 at 2.58 and 1 at 2.61 Å) and 5 Ba (2 at 3.40, 2 at 3.55 and 1 at 3.68 Å)", "Ga1": "3 Pt (1 at 2.56 and 2 at 2.58 Å), 2 Ga at 3.17 Å and 6 Ba (4 at 3.34 to 3.51 and 2 at 3.98 Å)", "Ga2": "2 Ga at 2.78 and 2.91 Å (115° apart) and 7 Ba (4 at 3.43, 2 at 3.45 and 1 at 3.81 Å)", "Ga3": "1 Pt at 2.61 Å, 1 Ga at 2.78 Å (Pt–Ga–Ga 117°) and 7 Ba at 3.38 to 3.90 Å"}, "lowest_mixture_of_other_formulas": [{"formula": "Ba5Ga6", "space_group": "P6_3/mcm", "share_of_atoms": 0.571, "formation_energy_eV_per_atom": -0.515, "structure_is_from": "the Materials Project"}, {"formula": "BaPtGa", "space_group": "P2_13", "share_of_atoms": 0.351, "formation_energy_eV_per_atom": -0.92, "structure_is_from": "OQMD"}, {"formula": "Ba2Pt", "space_group": "R-3m", "share_of_atoms": 0.078, "formation_energy_eV_per_atom": -0.723, "structure_is_from": "Alexandria"}], "energy_above_that_mixture_meV_per_atom": 77}, "notes_on_the_results": {"notes": ["Only some starts reach its moments, and DFT often gives such a metal moments that the real one lacks, so this one's may not be real."]}, "run_times": {"relaxation_and_ground_state": ["The learned potential PET-MAD, first guess at the structure, which DFT may not use (14 atoms): 11 s on 4 vCPUs (Intel Xeon).", "r²SCAN single point (14 atoms, 25 k-points, spin-polarised): 29 s on 4 vCPUs (AMD EPYC).", "r²SCAN single point, 14 runs: from 11 s (14 atoms, 108 k-points, light settings) to 87 s (28 atoms, 120 k-points, spin-polarised) on 16 vCPUs (AMD EPYC), summing to 8.1 min.", "r²SCAN relaxation, 3 runs: from 22 s (14 atoms, 108 k-points, 6 steps) to 1.9 min (28 atoms, 48 k-points, spin-polarised, 6 steps) on 16 vCPUs (AMD EPYC), summing to 2.9 min.", "r²SCAN single point with band energies (28 atoms, 120 k-points, bands at 172 k-points, spin-polarised): 2.8 min on 16 vCPUs (AMD EPYC).", "r²SCAN single point with density of states (28 atoms, 30 k-points, 240-point k-mesh for the density of states, spin-polarised): 96 s on 16 vCPUs (AMD EPYC).", "r²SCAN+SOC single point with density of states (28 atoms, 30 k-points, 240-point k-mesh for the density of states): 6.2 min on 16 vCPUs (AMD EPYC).", "Together these used 5.8 vCPU-hours."]}}